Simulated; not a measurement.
{"formula": "LiCrAl6", "space_group": "P4/mmm", "property": "Bader charges", "method": {"name": "r²SCAN, with Bader's analysis of the density", "program": "our DFT code", "known_error": "In our tests on over 100 crystals, our DFT code's and VASP's mean charges of an element differed by 0.01 e in the median, and by about 0.3 e at most, in perchlorates, where our DFT code's match a calculation with all the electrons."}, "notes": ["Sites are numbered by element in the order of the structure's list, and are given only where an element's atoms differ by 0.05 e or more.", "A Bader charge is not an oxidation state: in a salt it's usually smaller, and in an alloy it also counts how the atoms share the space.", "Our own script averages the atoms' charges, and gives any maximum of the density on a bond between two like atoms of a non-metal or metalloid to those atoms.", "Electrons between the atoms, as in an electride, count as an atom's unless the density has a maximum there.", "The remaining notes are on the crystal's structure and ground state.", "r²SCAN puts the magnetic metals Cr, Fe and Co too low in energy beside many of their compounds, so one that has been made can seem unstable, most of all where that element is among its competing phases.", "A non-collinear magnetic order, of which none was calculated, may be lower.", "r²SCAN can give a metal moments that are too large, or that the real one lacks, and can choose the wrong order."], "values": {"mean_charges_e": {"Li": 0.85, "Cr": -0.1, "Al": -0.12}, "charges_of_unlike_sites_e": {"Al1": -0.06, "Al2": -0.16}, "mean_basin_volumes_Å3": {"Li": 3.2, "Cr": 15.2, "Al": 17.2}}, "structure": {"cell": {"a": 5.598, "c": 3.888}, "sites": [["Li", "1a", 0, 0, 0], ["Cr", "1c", 0.5, 0.5, 0], ["Al", "2f", 0, 0.5, 0], ["Al", "4k", 0.2521, 0.2521, 0.5]], "relaxed_in": "r²SCAN", "starting_structure": "a calculated one from the Alexandria database"}, "ground_state": {"method": "r²SCAN", "program": "our DFT code", "energy_above_hull_meV_per_atom": 10, "magnetic_order": "antiferromagnetic"}, "run_times": {"this_property": ["Our DFT code, r²SCAN single point with Bader charges (16 atoms, 392 k-points, spin-polarised): 20 s on 16 vCPUs (Intel Xeon)."]}}